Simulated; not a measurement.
{"subject": "A step of wet etching: the Si–N bond of Si(NHSiH₃)(NH₂)₂–NH₂, attacked in water by HF with HCl, with 3 further water molecules", "context": "The cluster is a free molecule that stands for one site of silicon nitride, with no lattice to hold it. The etchant is met in HF–HCl cleans. Clusters and etchants are crossed systematically, so this needn't be a workable etch, and one step's rate isn't a film's etch rate.", "cluster_smiles": "N[Si:1](N)(N[SiH3])[NH2:2]", "etchant_smiles": "[FH:3].Cl", "numbered_atoms": "1 is the centre, 2 leaves it, and 3 or an atom like it attacks. Protons on N, O, S and halogens are free to move, so the names are of the starting forms.", "total_charge": 0, "method": {"search": "A learned potential (OrbMol-v2), with a correction for the solvent that we fitted to DFT, searched at random for the complexes, intermediates and saddles, with protons passing directly or by way of the other molecules. It kept only paths on which the named etchant breaks the named bond, though a water may bind the centre too, and which leave the cluster's other bonds whole. So an attack by another of the molecules, on another bond or on a capping group may be faster. Most of that search ran on a quicker network that we taught to copy the potential, which then refined the lowest. All structures are closed shells, so no path by way of radicals, or of the solid's own electrons and holes, was searched.", "structures_and_vibrations": "B3LYP-D4 in PySCF, in a C-PCM continuum of water with SMD's radii (but at least 2 Å for metals), then converged the lowest candidates, followed each saddle downhill to both its ends by relaxations in short steps, and gave the vibrations, by differences of its forces. Its basis is def2-SVP on H to F, and def2-TZVP on heavier atoms without the main groups' f functions, with diffuse functions on N, chalcogens and halogens. Every structure, vibration and energy here is from DFT or beyond. ", "energies": "Final energies are single points by PySCF, in the def2-TZVPD basis with density fitting, in SMD's continuum of water at 25 °C, with SMD18's radii for Br and I and at least 2 Å for each metal. Elements past Kr have def2's scalar-relativistic core potentials, and there is no other relativity, no spin–orbit coupling and no counterpoise correction. The second continuum is C-PCM, with 1.2 times the van der Waals radii (1.32 Å for H, and at least 2.4 Å for metals) and no surface tensions. The values in a vacuum are on the same structures. There most ions with two or more negative charges don't bind their last electrons, which only the basis holds in. CCSD(T) is a composite estimate of its basis limit in a vacuum, with ωB97M-V's solvation energy added: Hartree–Fock in quadruple zeta, MP2's correlation extrapolated from triple and quadruple zeta (both by PySCF), and Psi4's DLPNO-CCSD(T) less its local MP2 in triple zeta, with its normal cut-offs, but for a tight one on pairs and looser ones on triples. The bases are jun-cc-pV(n+d)Z for H, B to F and Al to Cl, cc-pwCVnZ for the d block, and aug-cc-pwCVnZ less its highest diffuse shell for the heavier p block, with core potentials from Cu on. The d block's outer cores and the heavier p block's d shells are correlated, and other cores are frozen. On 14 small reactions of ours, the local approximation was 0.014 eV (0.6% of their mean size) from canonical CCSD(T) on average, and at most 0.04 eV (3%), and bound every complex a little too weakly.", "charges_and_bond_orders": "Charges, Wiberg's bond orders (both in intrinsic atomic orbitals) and frontier levels are ωB97M-V's in SMD. Atoms are numbered by their lines in that point's own structure, and angles are in degrees.", "free_energies": "A free energy adds to each method's energy the zero-point and thermal terms of a rigid rotor and harmonic oscillator, with Grimme's free-rotor entropy for soft modes, at 1 mol/L. Each state is the lowest arrangement that was found for it, with no symmetry number or entropy of conformers, so values are for one bond. Changes of conformer and of hydrogen bonds, the moves of protons away from an intermediate's centre or within the reactants' and products' complexes, and a metal's uptake of water are all taken to be fast.", "barriers_and_rates": "The barrier is the largest rise in free energy along the path, from the separate reactants, their complex, or any intermediate that is reached before that rise's top. B3LYP-D4, with estimated thermal terms, judges which minima off the path are so reached. But where such a minimum seemed deep enough to raise the barrier, and its way in lay within about 30 kJ/mol of that top, ωB97M-V at 25 °C settles it for all methods. Every method's barrier is along the path that is lowest by ωB97M-V, which needn't be its own lowest. Rates are Eyring's, with no tunnelling or recrossing. The continuum is that of pure water at 25 °C at every temperature, which is a rough stand-in for a hot or concentrated bath, and its own entropy is counted in the energy. Bringing molecules together costs a gas's entropy here, so a barrier from the separate reactants probably grows too fast with temperature, by roughly 15 kJ/mol in 100 K, and these rates give no reliable activation energy."}, "known_errors": "These calculations missed their check against measurements, in every method. On 31 measured rates of molecules in water, ωB97M-V's barriers are 13 kJ/mol (17%) off on average, which is over a hundredfold in rate. It orders 49 of 53 clearly different pairs of molecules' rates rightly, but its differences are about as far off as the measured ones are large. Against 19 etch rates of Si, Ge and their compounds, each taken as one site's barrier, it's 27 kJ/mol (30%) off, and orders only 16 of 21 clear pairs rightly, so it doesn't predict selectivities. Its 22 activation energies are 30 kJ/mol (51%) too low on average. No molecule tested an oxidation, fluoride's attack on Si, or any bond of Si or Ge but Si–O, and nothing tested HfO₂, ZrO₂, a low-k film or any III–V compound but AlN. For Si–N bonds, ωB97M-V's barriers are 38 kJ/mol (40%) too low on average against six etch rates of silicon nitride, and they wrongly make it faster than silica in dilute HF. In our own tests, three new searches in place of the one, with an earlier and less thorough way of following them up, moved 102 barriers by 4 kJ/mol (6%) on average, 13 of them by over 10, and by at most 26. Converging and vibrating the structures again in a triple-zeta basis on every atom moved 21 smaller cases' barriers by 1.2 kJ/mol (1.4%) on average, and by at most 4. The forces leave out the grid's response. Adding it, on a finer grid, moved 34 structures' free energies by 0.3 kJ/mol on average (0.4% of a typical barrier), and by at most 3.", "separate_reactants": {"about": "The zero of every level is the cluster alone at 1 mol/L, and the etchant together with its waters at 1 mol/L, each in the continuum. That leaves out the coming together of Cl⁻, H₃O⁺ and HF from a dilute bath, whose free energy is +45 kJ/mol by ωB97M-V at 1 mol/L, from three waters round each.", "cluster": {"centre": "Si2", "centre's_charge": 1.74, "centre's_neighbours": [{"atoms": "Si2–N4", "group": "NH₂, which leaves", "length_ang": 1.72, "bond_order": 0.81, "charge": -1.05, "hydrogen_bonds_accepted": 0}, {"atoms": "Si2–N1", "group": "NH₂", "length_ang": 1.723, "bond_order": 0.79, "charge": -1.05, "hydrogen_bonds_accepted": 0, "angle_from_the_leaving_atom": 123}, {"atoms": "Si2–N3", "group": "NH₂", "length_ang": 1.719, "bond_order": 0.81, "charge": -1.06, "hydrogen_bonds_accepted": 0, "angle_from_the_leaving_atom": 104}, {"atoms": "Si2–N5", "group": "NH(Si)", "length_ang": 1.733, "bond_order": 0.74, "charge": -1.2, "hydrogen_bonds_accepted": 0, "angle_from_the_leaving_atom": 104}], "highest_filled_eV": -9.282, "lowest_empty_eV": 0.824}, "etchant_with_its_waters": {"molecules": "Cl⁻ + HF + H₃O⁺ + 2 H₂O", "highest_filled_eV": -9.801, "imaginary_modes_counted_as_real_per_cm": ["38i"]}}, "mechanism": "associative: the centre takes a new group, and the bond breaks afterwards", "lowest_path_found": [{"point": "the reactants' complex", "molecules": "Si₂H₁₂N₄²⁺ + F⁻ + Cl⁻ + 3 H₂O", "free_energy_at_25_C_kJ_per_mol": {"ωB97M-V": -37.8, "PBE0-D3(BJ)": -44.6, "r²SCAN-D4": -39.3, "LC-ωPBE-D3(BJ)": -43.0, "ωB97M-V in C-PCM": -39.6}, "energy_without_thermal_terms_by_ωB97M-V_kJ_per_mol": -111.5, "centre": "Si2", "centre's_charge": 1.8, "centre's_neighbours": [{"atoms": "Si2–N6", "group": "NH₂, which leaves", "length_ang": 1.67, "bond_order": 0.94, "charge": -1.03, "hydrogen_bonds_accepted": 0}, {"atoms": "Si2–N1", "group": "NH₃", "length_ang": 1.812, "bond_order": 0.6, "charge": -0.82, "hydrogen_bonds_accepted": 0, "angle_from_the_leaving_atom": 115}, {"atoms": "Si2–N3", "group": "NH₃", "length_ang": 1.807, "bond_order": 0.6, "charge": -0.82, "hydrogen_bonds_accepted": 0, "angle_from_the_leaving_atom": 106}, {"atoms": "Si2–N4", "group": "NH(Si)", "length_ang": 1.68, "bond_order": 0.9, "charge": -1.19, "hydrogen_bonds_accepted": 0, "angle_from_the_leaving_atom": 115}]}, {"point": "saddle 1", "what": "Between the two ends of its descents, Si2–O11 forms.", "unstable_mode_per_cm": "73i", "that_mode_mostly_changes": ["Si2–O11"], "free_energy_at_25_C_kJ_per_mol": {"ωB97M-V": -23.3, "PBE0-D3(BJ)": -18.3, "r²SCAN-D4": -17.8, "LC-ωPBE-D3(BJ)": -24.9, "ωB97M-V in C-PCM": -27.4}, "energy_without_thermal_terms_by_ωB97M-V_kJ_per_mol": -102.1, "centre": "Si2", "centre's_charge": 1.76, "centre's_neighbours": [{"atoms": "Si2–N6", "group": "NH₃, which leaves", "length_ang": 1.843, "bond_order": 0.57, "charge": -0.79, "hydrogen_bonds_accepted": 0}, {"atoms": "Si2–N1", "group": "NH₃", "length_ang": 1.819, "bond_order": 0.59, "charge": -0.81, "hydrogen_bonds_accepted": 0, "angle_from_the_leaving_atom": 94}, {"atoms": "Si2–N3", "group": "NH₂", "length_ang": 1.674, "bond_order": 0.94, "charge": -1.02, "hydrogen_bonds_accepted": 0, "angle_from_the_leaving_atom": 99}, {"atoms": "Si2–N4", "group": "NH(Si)", "length_ang": 1.691, "bond_order": 0.84, "charge": -1.19, "hydrogen_bonds_accepted": 0, "angle_from_the_leaving_atom": 106}, {"atoms": "Si2–O11", "group": "OH₂", "length_ang": 2.548, "bond_order": 0.13, "charge": -0.77, "hydrogen_bonds_accepted": 0, "angle_from_the_leaving_atom": 168}]}, {"point": "intermediate 1", "what": "an adduct", "molecules": "Si₂H₁₄N₄O²⁺ + F⁻ + Cl⁻ + 2 H₂O", "free_energy_at_25_C_kJ_per_mol": {"PBE0-D3(BJ)": -44.3, "r²SCAN-D4": -48.2, "LC-ωPBE-D3(BJ)": -52.4, "ωB97M-V in C-PCM": -51.1}, "energy_without_thermal_terms_by_ωB97M-V_kJ_per_mol": -137.4, "note": "It's the same molecule as intermediate 2, but for its conformer and any protons away from the centre, with a like group named as the one that leaves. So no saddle need be crossed between them.", "centre": "Si2", "centre's_charge": 1.73, "centre's_neighbours": [{"atoms": "Si2–N6", "group": "NH₃, which leaves", "length_ang": 1.94, "bond_order": 0.48, "charge": -0.77, "hydrogen_bonds_accepted": 0}, {"atoms": "Si2–N1", "group": "NH₃", "length_ang": 1.864, "bond_order": 0.55, "charge": -0.8, "hydrogen_bonds_accepted": 0, "angle_from_the_leaving_atom": 88}, {"atoms": "Si2–N3", "group": "NH₂", "length_ang": 1.697, "bond_order": 0.88, "charge": -1.03, "hydrogen_bonds_accepted": 0, "angle_from_the_leaving_atom": 90}, {"atoms": "Si2–N4", "group": "NH(Si)", "length_ang": 1.713, "bond_order": 0.8, "charge": -1.18, "hydrogen_bonds_accepted": 0, "angle_from_the_leaving_atom": 95}, {"atoms": "Si2–O9", "group": "OH₂", "length_ang": 1.887, "bond_order": 0.42, "charge": -0.71, "hydrogen_bonds_accepted": 0, "angle_from_the_leaving_atom": 173}]}, {"point": "intermediate 2", "what": "an adduct", "molecules": "Si₂H₁₄N₄O²⁺ + F⁻ + Cl⁻ + 2 H₂O", "free_energy_at_25_C_kJ_per_mol": {"ωB97M-V": -51.8, "PBE0-D3(BJ)": -49.9, "r²SCAN-D4": -53.7, "LC-ωPBE-D3(BJ)": -57.4, "ωB97M-V in C-PCM": -46.6}, "energy_without_thermal_terms_by_ωB97M-V_kJ_per_mol": -142.2, "note": "It's the same molecule as intermediate 1, but for its conformer and any protons away from the centre, with a like group named as the one that leaves. So no saddle need be crossed between them.", "centre": "Si2", "centre's_charge": 1.74, "centre's_neighbours": [{"atoms": "Si2–N6", "group": "NH₂, which leaves", "length_ang": 1.696, "bond_order": 0.88, "charge": -1.03, "hydrogen_bonds_accepted": 0}, {"atoms": "Si2–N1", "group": "NH₃", "length_ang": 1.858, "bond_order": 0.55, "charge": -0.8, "hydrogen_bonds_accepted": 0, "angle_from_the_leaving_atom": 116}, {"atoms": "Si2–N3", "group": "NH₃", "length_ang": 1.964, "bond_order": 0.46, "charge": -0.77, "hydrogen_bonds_accepted": 0, "angle_from_the_leaving_atom": 91}, {"atoms": "Si2–N4", "group": "NH(Si)", "length_ang": 1.715, "bond_order": 0.81, "charge": -1.18, "hydrogen_bonds_accepted": 0, "angle_from_the_leaving_atom": 129}, {"atoms": "Si2–O9", "group": "OH₂", "length_ang": 1.867, "bond_order": 0.43, "charge": -0.71, "hydrogen_bonds_accepted": 0, "angle_from_the_leaving_atom": 90}]}, {"point": "saddle 2", "what": "Between the two ends of its descents, H24 moves from O9 to O11 and H26 moves from O11 to F7.", "unstable_mode_per_cm": "670i", "that_mode_mostly_changes": ["O11–H24", "O9–H24"], "free_energy_at_25_C_kJ_per_mol": {"ωB97M-V": -55.5, "PBE0-D3(BJ)": -56.1, "r²SCAN-D4": -62.0, "LC-ωPBE-D3(BJ)": -62.4, "ωB97M-V in C-PCM": -50.5}, "energy_without_thermal_terms_by_ωB97M-V_kJ_per_mol": -138.7, "note": "By ωB97M-V, with the thermal terms, it lies under a neighbouring minimum, and so is no barrier from that side.", "centre": "Si2", "centre's_charge": 1.73, "centre's_neighbours": [{"atoms": "Si2–N6", "group": "NH₂, which leaves", "length_ang": 1.701, "bond_order": 0.87, "charge": -1.03, "hydrogen_bonds_accepted": 0}, {"atoms": "Si2–N1", "group": "NH₃", "length_ang": 1.871, "bond_order": 0.53, "charge": -0.79, "hydrogen_bonds_accepted": 0, "angle_from_the_leaving_atom": 116}, {"atoms": "Si2–N3", "group": "NH₃", "length_ang": 1.989, "bond_order": 0.44, "charge": -0.77, "hydrogen_bonds_accepted": 0, "angle_from_the_leaving_atom": 89}, {"atoms": "Si2–N4", "group": "NH(Si)", "length_ang": 1.72, "bond_order": 0.8, "charge": -1.18, "hydrogen_bonds_accepted": 0, "angle_from_the_leaving_atom": 129}, {"atoms": "Si2–O9", "group": "OH₂", "length_ang": 1.807, "bond_order": 0.49, "charge": -0.78, "hydrogen_bonds_accepted": 0, "angle_from_the_leaving_atom": 91}], "other_changing_bonds": [{"atoms": "F7–H26", "length_ang": 1.398, "bond_order": 0.22}, {"atoms": "O9–H24", "length_ang": 1.205, "bond_order": 0.42}, {"atoms": "O11–H24", "length_ang": 1.215, "bond_order": 0.41}, {"atoms": "O11–H26", "length_ang": 1.048, "bond_order": 0.62}]}, {"point": "intermediate 3", "what": "an adduct", "molecules": "Si₂H₁₃N₄O⁺ + HF + Cl⁻ + 2 H₂O", "free_energy_at_25_C_kJ_per_mol": {"ωB97M-V": -90.0, "PBE0-D3(BJ)": -87.0, "r²SCAN-D4": -87.9, "LC-ωPBE-D3(BJ)": -91.7, "ωB97M-V in C-PCM": -95.4}, "energy_without_thermal_terms_by_ωB97M-V_kJ_per_mol": -171.5, "note": "It's the same molecule as intermediate 4, but for its conformer and any protons away from the centre, with a like group named as the one that leaves. So no saddle need be crossed between them.", "centre": "Si2", "centre's_charge": 1.74, "centre's_neighbours": [{"atoms": "Si2–N6", "group": "NH₂, which leaves", "length_ang": 1.709, "bond_order": 0.86, "charge": -1.03, "hydrogen_bonds_accepted": 0}, {"atoms": "Si2–N1", "group": "NH₃", "length_ang": 1.98, "bond_order": 0.44, "charge": -0.77, "hydrogen_bonds_accepted": 0, "angle_from_the_leaving_atom": 89}, {"atoms": "Si2–N3", "group": "NH₃", "length_ang": 1.987, "bond_order": 0.42, "charge": -0.76, "hydrogen_bonds_accepted": 0, "angle_from_the_leaving_atom": 89}, {"atoms": "Si2–N4", "group": "NH(Si)", "length_ang": 1.741, "bond_order": 0.72, "charge": -1.2, "hydrogen_bonds_accepted": 0, "angle_from_the_leaving_atom": 122}, {"atoms": "Si2–O9", "group": "OH", "length_ang": 1.675, "bond_order": 0.69, "charge": -0.89, "hydrogen_bonds_accepted": 1, "angle_from_the_leaving_atom": 125}]}, {"point": "intermediate 4", "what": "an adduct", "molecules": "Si₂H₁₃N₄O⁺ + HF + Cl⁻ + 2 H₂O", "free_energy_at_25_C_kJ_per_mol": {"ωB97M-V": -90.0, "PBE0-D3(BJ)": -91.4, "r²SCAN-D4": -91.5, "LC-ωPBE-D3(BJ)": -94.0, "ωB97M-V in C-PCM": -93.5}, "energy_without_thermal_terms_by_ωB97M-V_kJ_per_mol": -173.3, "note": "It's the same molecule as intermediate 3, but for its conformer and any protons away from the centre, with a like group named as the one that leaves. So no saddle need be crossed between them.", "centre": "Si2", "centre's_charge": 1.74, "centre's_neighbours": [{"atoms": "Si2–N6", "group": "NH₃, which leaves", "length_ang": 1.994, "bond_order": 0.44, "charge": -0.76, "hydrogen_bonds_accepted": 0}, {"atoms": "Si2–N1", "group": "NH₃", "length_ang": 1.957, "bond_order": 0.45, "charge": -0.77, "hydrogen_bonds_accepted": 0, "angle_from_the_leaving_atom": 177}, {"atoms": "Si2–N3", "group": "NH₂", "length_ang": 1.753, "bond_order": 0.74, "charge": -1.0, "hydrogen_bonds_accepted": 1, "angle_from_the_leaving_atom": 89}, {"atoms": "Si2–N4", "group": "NH(Si)", "length_ang": 1.733, "bond_order": 0.78, "charge": -1.18, "hydrogen_bonds_accepted": 0, "angle_from_the_leaving_atom": 90}, {"atoms": "Si2–O9", "group": "OH", "length_ang": 1.665, "bond_order": 0.72, "charge": -0.93, "hydrogen_bonds_accepted": 0, "angle_from_the_leaving_atom": 91}]}, {"point": "saddle 3", "what": "Between the two ends of its descents, H22 moves from O11 to N3 and H25 moves from F7 to O11.", "unstable_mode_per_cm": "929i", "that_mode_mostly_changes": ["N3–H22", "O11–H22"], "free_energy_at_25_C_kJ_per_mol": {"ωB97M-V": -75.4, "PBE0-D3(BJ)": -83.8, "r²SCAN-D4": -86.3, "LC-ωPBE-D3(BJ)": -85.5, "ωB97M-V in C-PCM": -77.0}, "energy_without_thermal_terms_by_ωB97M-V_kJ_per_mol": -155.2, "centre": "Si2", "centre's_charge": 1.76, "centre's_neighbours": [{"atoms": "Si2–N6", "group": "NH₃, which leaves", "length_ang": 1.987, "bond_order": 0.45, "charge": -0.77, "hydrogen_bonds_accepted": 0}, {"atoms": "Si2–N1", "group": "NH₃", "length_ang": 1.945, "bond_order": 0.47, "charge": -0.78, "hydrogen_bonds_accepted": 0, "angle_from_the_leaving_atom": 177}, {"atoms": "Si2–N3", "group": "NH₂", "length_ang": 1.798, "bond_order": 0.64, "charge": -0.91, "hydrogen_bonds_accepted": 1, "angle_from_the_leaving_atom": 88}, {"atoms": "Si2–N4", "group": "NH(Si)", "length_ang": 1.722, "bond_order": 0.81, "charge": -1.18, "hydrogen_bonds_accepted": 0, "angle_from_the_leaving_atom": 90}, {"atoms": "Si2–O9", "group": "OH", "length_ang": 1.656, "bond_order": 0.75, "charge": -0.92, "hydrogen_bonds_accepted": 0, "angle_from_the_leaving_atom": 91}], "other_changing_bonds": [{"atoms": "N3–H22", "length_ang": 1.326, "bond_order": 0.4}, {"atoms": "F7–H25", "length_ang": 1.341, "bond_order": 0.25}, {"atoms": "O11–H22", "length_ang": 1.195, "bond_order": 0.45}, {"atoms": "O11–H25", "length_ang": 1.067, "bond_order": 0.59}]}, {"point": "intermediate 5", "what": "an adduct", "molecules": "Si₂H₁₄N₄O²⁺ + F⁻ + Cl⁻ + 2 H₂O", "free_energy_at_25_C_kJ_per_mol": {"ωB97M-V": -90.7, "PBE0-D3(BJ)": -90.2, "r²SCAN-D4": -90.4, "LC-ωPBE-D3(BJ)": -97.2, "ωB97M-V in C-PCM": -92.5}, "energy_without_thermal_terms_by_ωB97M-V_kJ_per_mol": -182.6, "centre": "Si2", "centre's_charge": 1.76, "centre's_neighbours": [{"atoms": "Si2–N6", "group": "NH₃, which leaves", "length_ang": 1.935, "bond_order": 0.49, "charge": -0.78, "hydrogen_bonds_accepted": 0}, {"atoms": "Si2–N1", "group": "NH₃", "length_ang": 1.849, "bond_order": 0.56, "charge": -0.81, "hydrogen_bonds_accepted": 0, "angle_from_the_leaving_atom": 87}, {"atoms": "Si2–N3", "group": "NH₃", "length_ang": 1.947, "bond_order": 0.47, "charge": -0.77, "hydrogen_bonds_accepted": 0, "angle_from_the_leaving_atom": 172}, {"atoms": "Si2–N4", "group": "NH(Si)", "length_ang": 1.711, "bond_order": 0.83, "charge": -1.18, "hydrogen_bonds_accepted": 0, "angle_from_the_leaving_atom": 93}, {"atoms": "Si2–O9", "group": "OH", "length_ang": 1.659, "bond_order": 0.75, "charge": -0.9, "hydrogen_bonds_accepted": 0, "angle_from_the_leaving_atom": 92}]}, {"point": "saddle 4", "what": "Between the two ends of its descents, Si2–F7 forms.", "unstable_mode_per_cm": "102i", "that_mode_mostly_changes": ["Si2–F7"], "free_energy_at_25_C_kJ_per_mol": {"ωB97M-V": -73.9, "PBE0-D3(BJ)": -67.5, "r²SCAN-D4": -73.1, "LC-ωPBE-D3(BJ)": -77.2, "ωB97M-V in C-PCM": -68.6}, "energy_without_thermal_terms_by_ωB97M-V_kJ_per_mol": -170.4, "centre": "Si2", "centre's_charge": 1.77, "centre's_neighbours": [{"atoms": "Si2–N6", "group": "NH₃, which leaves", "length_ang": 1.892, "bond_order": 0.52, "charge": -0.77, "hydrogen_bonds_accepted": 0}, {"atoms": "Si2–N1", "group": "NH₃", "length_ang": 1.956, "bond_order": 0.49, "charge": -0.77, "hydrogen_bonds_accepted": 0, "angle_from_the_leaving_atom": 85}, {"atoms": "Si2–N3", "group": "NH₃", "length_ang": 1.894, "bond_order": 0.53, "charge": -0.77, "hydrogen_bonds_accepted": 0, "angle_from_the_leaving_atom": 138}, {"atoms": "Si2–N4", "group": "NH(Si)", "length_ang": 1.712, "bond_order": 0.8, "charge": -1.19, "hydrogen_bonds_accepted": 0, "angle_from_the_leaving_atom": 111}, {"atoms": "Si2–F7", "group": "F", "length_ang": 2.728, "bond_order": 0.07, "charge": -0.71, "hydrogen_bonds_accepted": 2, "angle_from_the_leaving_atom": 68}, {"atoms": "Si2–O9", "group": "OH", "length_ang": 1.679, "bond_order": 0.7, "charge": -0.92, "hydrogen_bonds_accepted": 0, "angle_from_the_leaving_atom": 87}]}, {"point": "intermediate 6", "what": "an adduct", "molecules": "Si₂H₁₄N₄OF⁺ + Cl⁻ + 2 H₂O", "free_energy_at_25_C_kJ_per_mol": {"ωB97M-V": -157.7, "PBE0-D3(BJ)": -147.4, "r²SCAN-D4": -152.5, "LC-ωPBE-D3(BJ)": -158.3, "ωB97M-V in C-PCM": -163.9}, "energy_without_thermal_terms_by_ωB97M-V_kJ_per_mol": -249.6, "centre": "Si2", "centre's_charge": 1.78, "centre's_neighbours": [{"atoms": "Si2–N6", "group": "NH₃, which leaves", "length_ang": 1.995, "bond_order": 0.44, "charge": -0.76, "hydrogen_bonds_accepted": 0}, {"atoms": "Si2–N1", "group": "NH₃", "length_ang": 1.961, "bond_order": 0.45, "charge": -0.75, "hydrogen_bonds_accepted": 0, "angle_from_the_leaving_atom": 88}, {"atoms": "Si2–N3", "group": "NH₃", "length_ang": 1.972, "bond_order": 0.45, "charge": -0.75, "hydrogen_bonds_accepted": 0, "angle_from_the_leaving_atom": 86}, {"atoms": "Si2–N4", "group": "NH(Si)", "length_ang": 1.775, "bond_order": 0.67, "charge": -1.19, "hydrogen_bonds_accepted": 0, "angle_from_the_leaving_atom": 177}, {"atoms": "Si2–F7", "group": "F", "length_ang": 1.709, "bond_order": 0.49, "charge": -0.65, "hydrogen_bonds_accepted": 0, "angle_from_the_leaving_atom": 85}, {"atoms": "Si2–O10", "group": "OH", "length_ang": 1.722, "bond_order": 0.6, "charge": -0.9, "hydrogen_bonds_accepted": 1, "angle_from_the_leaving_atom": 89}]}, {"point": "saddle 5", "what": "Between the two ends of its descents, Si2–N6 breaks.", "unstable_mode_per_cm": "105i", "that_mode_mostly_changes": ["Si2–N6"], "free_energy_at_25_C_kJ_per_mol": {"ωB97M-V": -127.4, "PBE0-D3(BJ)": -114.4, "r²SCAN-D4": -120.6, "LC-ωPBE-D3(BJ)": -122.1, "ωB97M-V in C-PCM": -132.5}, "energy_without_thermal_terms_by_ωB97M-V_kJ_per_mol": -205.7, "centre": "Si2", "centre's_charge": 1.85, "centre's_neighbours": [{"atoms": "Si2–N6", "group": "NH₃, which leaves", "length_ang": 3.077, "bond_order": 0.07, "charge": -0.87, "hydrogen_bonds_accepted": 0}, {"atoms": "Si2–N1", "group": "NH₃", "length_ang": 1.932, "bond_order": 0.48, "charge": -0.76, "hydrogen_bonds_accepted": 0, "angle_from_the_leaving_atom": 87}, {"atoms": "Si2–N3", "group": "NH₃", "length_ang": 1.92, "bond_order": 0.47, "charge": -0.75, "hydrogen_bonds_accepted": 0, "angle_from_the_leaving_atom": 72}, {"atoms": "Si2–N4", "group": "NH(Si)", "length_ang": 1.72, "bond_order": 0.74, "charge": -1.21, "hydrogen_bonds_accepted": 0, "angle_from_the_leaving_atom": 173}, {"atoms": "Si2–F7", "group": "F", "length_ang": 1.662, "bond_order": 0.56, "charge": -0.61, "hydrogen_bonds_accepted": 0, "angle_from_the_leaving_atom": 73}, {"atoms": "Si2–O10", "group": "OH", "length_ang": 1.668, "bond_order": 0.7, "charge": -0.9, "hydrogen_bonds_accepted": 1, "angle_from_the_leaving_atom": 77}]}, {"point": "the products' complex", "molecules": "Si₂H₁₀N₃OF + NH₄⁺ + Cl⁻ + 2 H₂O", "free_energy_at_25_C_kJ_per_mol": {"ωB97M-V": -155.7, "PBE0-D3(BJ)": -147.6, "r²SCAN-D4": -152.8, "LC-ωPBE-D3(BJ)": -152.2, "ωB97M-V in C-PCM": -157.8}, "energy_without_thermal_terms_by_ωB97M-V_kJ_per_mol": -246.6, "centre": "Si2", "centre's_charge": 1.81, "centre's_neighbours": [{"atoms": "Si2–N6", "group": "NH₄, which leaves", "length_ang": 3.934, "bond_order": 0, "charge": -0.61, "hydrogen_bonds_accepted": 0}, {"atoms": "Si2–N1", "group": "NH₂", "length_ang": 1.748, "bond_order": 0.75, "charge": -1.01, "hydrogen_bonds_accepted": 1}, {"atoms": "Si2–N3", "group": "NH₃", "length_ang": 1.98, "bond_order": 0.43, "charge": -0.77, "hydrogen_bonds_accepted": 0}, {"atoms": "Si2–N4", "group": "NH(Si)", "length_ang": 1.732, "bond_order": 0.76, "charge": -1.19, "hydrogen_bonds_accepted": 0}, {"atoms": "Si2–F7", "group": "F", "length_ang": 1.721, "bond_order": 0.48, "charge": -0.64, "hydrogen_bonds_accepted": 0}, {"atoms": "Si2–O9", "group": "OH", "length_ang": 1.699, "bond_order": 0.65, "charge": -0.87, "hydrogen_bonds_accepted": 2}]}], "barrier": {"at_25_C_kJ_per_mol": {"ωB97M-V": 30.3, "PBE0-D3(BJ)": 33.0, "r²SCAN-D4": 31.9, "LC-ωPBE-D3(BJ)": 36.2, "ωB97M-V in C-PCM": 31.3}, "range_over_the_methods_kJ_per_mol": 5.9, "that_range_as_percent_of_ωB97M-V's_barrier": 19, "by_ωB97M-V_it_runs": "from intermediate 6 to saddle 5", "its_parts_by_ωB97M-V_kJ_per_mol": {"energy_in_a_vacuum": 39.2, "the_continuum": 4.8, "zero_point_energy": -9.8, "thermal_enthalpy": 2.5, "minus_T_times_entropy": -6.4}, "the_same_rise_by_the_structures'_B3LYP-D4_kJ_per_mol": 27.3}, "rates": [{"celsius": 25, "barrier_by_ωB97M-V_kJ_per_mol": 30.3, "log10_of_the_rate_per_second_with_1_mol_per_L_of_etchant_with_its_parts_together": {"ωB97M-V": 7.5, "PBE0-D3(BJ)": 7.0, "r²SCAN-D4": 7.2, "LC-ωPBE-D3(BJ)": 6.5, "ωB97M-V in C-PCM": 7.3}}, {"celsius": 80, "barrier_by_ωB97M-V_kJ_per_mol": 29.4, "log10_of_the_rate_per_second_with_1_mol_per_L_of_etchant_with_its_parts_together": {"ωB97M-V": 8.5, "PBE0-D3(BJ)": 8.1, "r²SCAN-D4": 8.3, "LC-ωPBE-D3(BJ)": 7.6, "ωB97M-V in C-PCM": 8.4}}], "another_path": {"mechanism": "associative: the centre takes a new group, and the bond breaks afterwards", "points": ["the reactants' complex", {"point": "saddle 6", "what": "Between the two ends of its descents, Si2–O9 forms.", "unstable_mode_per_cm": "56i", "that_mode_mostly_changes": ["Si2–O9"], "free_energy_at_25_C_kJ_per_mol": {"ωB97M-V": -19.1, "PBE0-D3(BJ)": -16.9, "r²SCAN-D4": -16.2, "LC-ωPBE-D3(BJ)": -20.9, "ωB97M-V in C-PCM": -20.8}, "energy_without_thermal_terms_by_ωB97M-V_kJ_per_mol": -95.7, "centre": "Si2", "centre's_charge": 1.77, "centre's_neighbours": [{"atoms": "Si2–N6", "group": "NH₂, which leaves", "length_ang": 1.672, "bond_order": 0.93, "charge": -1.02, "hydrogen_bonds_accepted": 0}, {"atoms": "Si2–N1", "group": "NH₃", "length_ang": 1.812, "bond_order": 0.61, "charge": -0.81, "hydrogen_bonds_accepted": 0, "angle_from_the_leaving_atom": 119}, {"atoms": "Si2–N3", "group": "NH₃", "length_ang": 1.838, "bond_order": 0.58, "charge": -0.79, "hydrogen_bonds_accepted": 0, "angle_from_the_leaving_atom": 100}, {"atoms": "Si2–N4", "group": "NH(Si)", "length_ang": 1.681, "bond_order": 0.89, "charge": -1.18, "hydrogen_bonds_accepted": 0, "angle_from_the_leaving_atom": 120}, {"atoms": "Si2–O9", "group": "OH₂", "length_ang": 2.939, "bond_order": 0.06, "charge": -0.83, "hydrogen_bonds_accepted": 0, "angle_from_the_leaving_atom": 74}]}, "intermediate 2", "saddle 2", "intermediate 3", "intermediate 4", "saddle 3", "intermediate 5", "saddle 4", "intermediate 6", "saddle 5", "the products' complex"], "barrier_at_25_C_kJ_per_mol": {"ωB97M-V": 30.3, "PBE0-D3(BJ)": 33.0, "r²SCAN-D4": 31.9, "LC-ωPBE-D3(BJ)": 36.2, "ωB97M-V in C-PCM": 31.3}}, "net_reaction": {"about": "That bond's reaction with the neutral reagent, between separate molecules in the continuum with no explicit water, each at 1 mol/L but for water, which is pure. Against eight measured equilibria, ωB97M-V's net reactions are 28 kJ/mol (109%) too favourable for the four in which HF replaces a borate's OH, and 6 (47%) off on average for the rest. Against the NBS tables (Wagman et al., J. Phys. Chem. Ref. Data 11, Suppl. 2, 1982), ωB97M-V in SMD hydrates a lone HF 14 kJ/mol (43%) too weakly, and a water 4 kJ/mol (16%) too strongly, which by itself makes the side with HF too high.", "smiles": "F + N[Si](N)(N)N[SiH3] >> N + N[Si](N)(F)N[SiH3]", "free_energy_at_25_C_kJ_per_mol": {"ωB97M-V": -93.9, "PBE0-D3(BJ)": -90.0, "r²SCAN-D4": -98.1, "LC-ωPBE-D3(BJ)": -90.7, "CCSD(T)": -92.8, "ωB97M-V in C-PCM": -95.0}, "energy_without_thermal_terms_by_ωB97M-V_kJ_per_mol": -90.2}, "other_saddles_or_held_points": {"about": "These are the structures' own B3LYP-D4 energies, with no thermal terms, above the reactants' complex. None is on the paths above.", "list": [{"between": ["intermediate 5", "intermediate 3"], "is_a_saddle": true, "energy_kJ_per_mol": -20.9, "changing_bonds_ang": ["N–H 1.41", "F–H 1.35", "O–H 1.14", "O–H 1.07"]}, {"between": ["intermediate 4", "an adduct"], "is_a_saddle": true, "energy_kJ_per_mol": -12.6, "changing_bonds_ang": ["N–H 1.38", "F–H 1.32", "O–H 1.08", "O–H 1.16"]}, {"between": ["an adduct", "an adduct"], "is_a_saddle": true, "energy_kJ_per_mol": -12.3, "changing_bonds_ang": ["Si–O 2.54"]}, {"between": ["intermediate 6", "an adduct"], "is_a_saddle": true, "energy_kJ_per_mol": -10.9, "changing_bonds_ang": ["N–H 1.34", "O–H 1.19", "O–H 1.47", "O–H 1.05"]}, {"between": ["the reactants' complex", "an adduct"], "is_a_saddle": true, "energy_kJ_per_mol": 32.5, "changing_bonds_ang": ["Si–F 2.56"]}]}, "starts_in_the_search": 9210, "series": ["Si–NH₂, with NH₂ or NHSiH₃ on the centre, in which what changes is the number of NHSiH₃ groups on the centre", "Si(NHSiH₃)(NH₂)₂–NH₂ with each etchant"], "structures_ang": {"the separate cluster": ["N -0.501 1.489 0.628", "Si 0.413 0.029 0.599", "N 2.025 0.571 0.354", "N 0.536 -1.035 1.945", "N -0.399 -0.903 -0.616", "Si -1.293 -0.331 -1.976", "H -0.137 2.301 1.121", "H -1.515 1.454 0.710", "H 2.795 -0.093 0.399", "H 2.219 1.297 -0.332", "H -0.263 -1.604 2.216", "H 1.068 -0.753 2.766", "H -0.229 -1.908 -0.598", "H -1.598 -1.494 -2.849", "H -0.539 0.672 -2.774", "H -2.581 0.309 -1.592"], "the reactants' complex": ["N 0.880 0.591 1.081", "Si -0.328 -0.733 0.811", "N -1.009 -0.218 -0.781", "N 0.566 -2.153 0.729", "Si 0.123 -3.825 0.948", "N -1.615 -0.758 1.876", "F 0.104 2.975 0.402", "Cl 3.321 -0.742 -0.514", "O 1.101 0.374 -2.468", "O -2.226 2.280 -0.478", "O 1.250 3.064 -1.933", "H 1.150 0.643 2.072", "H 0.551 1.582 0.804", "H -0.242 -0.026 -1.491", "H -1.625 -0.936 -1.184", "H 1.533 -2.000 0.396", "H -1.331 -3.883 1.216", "H 0.444 -4.602 -0.274", "H 0.863 -4.421 2.088", "H 0.709 3.619 -2.514", "H -1.555 -1.185 2.798", "H -1.574 0.673 -0.707", "H 1.763 0.387 0.556", "H 1.166 1.355 -2.342", "H 1.871 0.012 -1.972", "H 0.797 3.091 -1.044", "H -2.421 -0.144 1.783", "H -2.881 2.325 0.235", "H -1.385 2.656 -0.093"], "saddle 1": ["N -1.316 0.338 0.354", "Si 0.425 0.460 -0.159", "N 1.405 -0.893 -0.056", "N 0.578 1.585 -1.411", "Si 1.272 1.409 -2.996", "N 0.958 1.339 1.370", "F -1.518 -1.717 1.958", "Cl -1.473 3.362 1.396", "O -1.504 -3.067 -0.280", "O 0.385 -0.612 3.349", "O -0.519 -1.124 -1.918", "H -1.622 1.238 0.788", "H -1.467 -0.460 1.052", "H 1.424 -1.643 -0.736", "H 2.103 -0.992 0.677", "H 0.109 2.480 -1.240", "H 1.941 2.680 -3.365", "H 2.258 0.306 -2.958", "H 0.253 1.109 -4.034", "H 0.369 2.187 1.529", "H 0.835 0.720 2.209", "H -1.942 0.163 -0.439", "H 1.940 1.639 1.336", "H -1.488 -2.627 0.616", "H -0.911 -3.829 -0.203", "H 0.006 -0.270 4.172", "H -0.363 -1.090 2.892", "H -1.231 -0.802 -2.490", "H -0.906 -1.887 -1.411"], "intermediate 1": ["N 0.188 -0.426 -1.435", "Si 0.046 0.585 0.125", "N -1.122 0.182 1.288", "N 1.242 1.806 0.246", "Si 2.509 1.986 1.421", "N -1.245 1.702 -0.798", "F -1.514 -2.427 -1.015", "Cl 3.255 -1.458 -1.077", "O 1.197 -0.684 0.914", "O -0.121 -2.883 1.094", "O -3.165 -0.427 -1.484", "H -0.450 -1.271 -1.364", "H -0.062 0.063 -2.300", "H -2.069 0.549 1.292", "H -0.952 -0.447 2.065", "H 1.067 2.657 -0.288", "H 3.663 1.090 1.170", "H 2.971 3.393 1.338", "H 2.022 1.717 2.798", "H -0.880 2.174 -1.633", "H -1.617 2.439 -0.190", "H -2.625 -1.235 -1.271", "H 1.155 -0.785 -1.565", "H 2.009 -0.918 0.357", "H 0.727 -1.586 1.075", "H -0.705 -2.795 0.277", "H -2.049 1.116 -1.102", "H 0.439 -3.658 0.935", "H -3.914 -0.456 -0.872"], "intermediate 2": ["N 0.121 0.639 1.322", "Si -0.777 -0.550 0.213", "N -2.126 -0.795 1.618", "N -0.256 -2.179 0.337", "Si 0.505 -3.181 -0.863", "N -1.948 0.119 -0.816", "F 0.156 3.052 0.203", "Cl 3.175 -0.103 0.354", "O 0.543 -0.215 -1.065", "O 2.784 3.092 0.621", "O 0.452 2.086 -2.118", "H -0.204 0.692 2.293", "H 0.079 1.626 0.922", "H -2.859 -1.448 1.318", "H -1.745 -1.179 2.491", "H -0.619 -2.716 1.124", "H -0.153 -3.048 -2.188", "H 1.946 -2.884 -1.042", "H 0.363 -4.581 -0.393", "H -0.331 2.243 -2.667", "H -1.754 0.415 -1.767", "H -2.605 0.077 1.873", "H 1.131 0.404 1.358", "H 0.485 0.688 -1.580", "H 1.487 -0.259 -0.712", "H 0.289 2.574 -1.247", "H -2.938 0.162 -0.597", "H 2.991 2.138 0.535", "H 1.806 3.132 0.473"], "saddle 2": ["N 0.130 0.638 1.310", "Si -0.766 -0.548 0.173", "N -2.110 -0.788 1.620", "N -0.280 -2.191 0.324", "Si 0.515 -3.183 -0.860", "N -1.983 0.125 -0.806", "F 0.174 3.094 0.099", "Cl 3.177 -0.086 0.394", "O 0.489 -0.208 -1.082", "O 2.798 3.097 0.668", "O 0.477 2.002 -2.058", "H -0.184 0.678 2.284", "H 0.077 1.616 0.924", "H -2.849 -1.439 1.331", "H -1.718 -1.172 2.488", "H -0.682 -2.732 1.088", "H -0.127 -3.085 -2.196", "H 1.952 -2.857 -1.027", "H 0.400 -4.584 -0.382", "H -0.287 2.139 -2.640", "H -1.818 0.409 -1.767", "H -2.582 0.085 1.879", "H 1.143 0.409 1.325", "H 0.463 0.864 -1.633", "H 1.424 -0.287 -0.752", "H 0.314 2.560 -1.185", "H -2.969 0.146 -0.568", "H 2.990 2.139 0.579", "H 1.833 3.158 0.471"], "intermediate 3": ["N 0.766 -0.790 -1.432", "Si 0.720 -0.321 0.491", "N 0.494 0.082 2.424", "N 2.290 0.430 0.439", "Si 2.692 2.101 0.574", "N 0.510 -1.978 0.856", "F -1.620 -2.409 -2.207", "Cl -0.985 1.787 -2.637", "O -0.530 0.766 0.249", "O -3.023 -0.469 -1.970", "O -3.086 -0.093 0.719", "H -0.006 -1.412 -1.717", "H 1.637 -1.263 -1.693", "H 0.570 1.085 2.615", "H 1.202 -0.380 3.003", "H 3.012 -0.132 -0.015", "H 1.882 2.708 1.661", "H 2.430 2.894 -0.660", "H 4.135 2.238 0.893", "H -2.169 0.273 0.686", "H 0.456 -2.350 1.799", "H -0.422 -0.209 2.781", "H 0.686 0.044 -2.029", "H -3.644 0.640 1.023", "H -0.682 1.112 -0.665", "H -2.240 -1.591 -2.108", "H 0.529 -2.718 0.161", "H -3.161 -0.332 -0.994", "H -2.445 0.288 -2.246"], "intermediate 4": ["N -0.902 1.400 0.443", "Si -0.594 -0.422 -0.203", "N 0.718 0.142 -1.219", "N -2.225 -0.587 -0.767", "Si -3.608 0.455 -0.806", "N -0.192 -2.283 -0.796", "F 3.714 1.195 1.510", "Cl 2.052 -2.995 1.530", "O -0.220 -0.823 1.370", "O 1.402 2.617 1.689", "O 3.108 -0.523 -0.008", "H -1.595 1.442 1.196", "H -1.195 2.075 -0.272", "H 0.774 1.142 -1.411", "H 0.863 -0.350 -2.101", "H -2.441 -1.489 -1.190", "H -4.707 -0.282 -1.472", "H -4.045 0.859 0.557", "H -3.338 1.713 -1.553", "H -0.167 -2.402 -1.814", "H -0.887 -2.948 -0.443", "H 2.248 -0.243 -0.458", "H -0.030 1.789 0.858", "H 0.410 -1.563 1.522", "H 3.448 0.413 0.836", "H 1.572 3.485 1.293", "H 0.712 -2.614 -0.424", "H 2.260 2.140 1.631", "H 2.865 -1.340 0.501"], "saddle 3": ["N -0.893 1.380 0.494", "Si -0.591 -0.440 -0.121", "N 0.782 0.118 -1.140", "N -2.178 -0.581 -0.775", "Si -3.543 0.487 -0.896", "N -0.173 -2.293 -0.706", "F 3.658 1.350 1.271", "Cl 2.092 -2.934 1.583", "O -0.197 -0.819 1.442", "O 1.398 2.488 1.764", "O 3.009 -0.496 -0.132", "H -1.606 1.431 1.230", "H -1.163 2.055 -0.230", "H 0.825 1.128 -1.298", "H 0.806 -0.311 -2.069", "H -2.389 -1.484 -1.201", "H -4.604 -0.235 -1.636", "H -4.055 0.888 0.441", "H -3.196 1.739 -1.618", "H -0.135 -2.419 -1.723", "H -0.877 -2.954 -0.360", "H 1.952 -0.200 -0.604", "H -0.025 1.765 0.934", "H 0.432 -1.560 1.605", "H 3.315 0.307 0.502", "H 1.500 3.424 1.541", "H 0.725 -2.627 -0.318", "H 2.290 2.072 1.572", "H 2.845 -1.282 0.448"], "intermediate 5": ["N -1.061 0.717 0.541", "Si 0.103 -0.363 -0.408", "N 0.118 -1.567 1.122", "N -0.623 -1.493 -1.468", "Si -1.154 -3.142 -1.314", "N 0.158 1.032 -1.749", "F 0.438 2.356 1.963", "Cl -2.912 2.002 -1.723", "O 1.728 -0.206 -0.112", "O 1.028 0.170 3.251", "O 1.347 3.250 -0.301", "H -1.720 1.227 -0.090", "H -0.523 1.439 1.115", "H -0.784 -1.965 1.403", "H 0.767 -2.352 0.998", "H -0.791 -1.138 -2.411", "H -0.031 -4.049 -0.961", "H -2.180 -3.283 -0.249", "H -1.727 -3.542 -2.618", "H 2.316 3.230 -0.288", "H -0.791 1.323 -2.057", "H 0.475 -1.037 1.948", "H -1.652 0.209 1.208", "H 1.067 2.949 0.609", "H 1.988 0.107 3.365", "H 0.874 1.051 2.809", "H 0.685 0.758 -2.585", "H 2.244 0.429 -0.628", "H 0.615 1.887 -1.368"], "saddle 4": ["N -0.085 -1.197 1.597", "Si -0.030 -0.488 -0.225", "N -1.357 0.715 0.389", "N -0.753 -1.881 -0.907", "Si -1.010 -2.150 -2.602", "N 1.846 -0.690 -0.079", "F 1.137 1.603 1.081", "Cl -1.900 2.564 -2.191", "O 0.272 0.420 -1.604", "O 1.006 0.748 3.483", "O 0.510 3.743 -0.344", "H -1.045 -1.405 1.898", "H 0.315 -0.572 2.328", "H -0.912 1.376 1.041", "H -1.747 1.294 -0.383", "H -1.041 -2.648 -0.301", "H 0.258 -2.191 -3.374", "H -1.679 -3.470 -2.728", "H -1.881 -1.117 -3.217", "H 0.759 2.941 0.183", "H 2.281 -0.696 -1.007", "H -2.149 0.275 0.871", "H 0.420 -2.087 1.675", "H -0.217 3.440 -0.924", "H 1.892 0.534 3.812", "H 1.149 1.199 2.602", "H 2.199 -1.503 0.435", "H -0.395 1.074 -1.913", "H 2.158 0.170 0.405"], "intermediate 6": ["N 1.150 0.542 -1.609", "Si 0.400 -0.731 -0.318", "N -0.452 -2.128 0.781", "N 1.850 -0.704 0.705", "Si 2.221 0.434 1.927", "N -1.230 -0.850 -1.462", "F 1.004 -1.990 -1.303", "Cl -1.195 1.605 -3.674", "O -1.725 -0.090 2.817", "O -0.364 0.522 0.582", "O -1.588 2.611 -0.746", "H 1.507 1.365 -1.116", "H 0.521 0.899 -2.350", "H -1.183 -2.684 0.327", "H -0.871 -1.731 1.632", "H 2.564 -1.404 0.511", "H 2.237 1.847 1.451", "H 1.313 0.402 3.107", "H 3.592 0.131 2.431", "H -1.288 -1.751 -1.946", "H -1.105 3.443 -0.626", "H 0.265 -2.791 1.089", "H 1.953 0.119 -2.083", "H -1.295 -0.125 -2.199", "H -2.665 -0.085 2.582", "H -1.258 0.229 2.000", "H -0.783 1.271 0.100", "H -1.492 2.399 -1.706", "H -2.084 -0.754 -0.905"], "saddle 5": ["N 1.139 0.545 -1.543", "Si 0.618 -0.706 -0.166", "N -0.395 -2.096 0.687", "N 1.986 -0.599 0.873", "Si 2.194 0.478 2.205", "N -1.889 -1.259 -1.861", "F 1.024 -1.874 -1.276", "Cl -1.114 1.615 -3.657", "O -1.864 0.249 2.817", "O -0.502 0.374 0.434", "O -1.210 2.694 -0.746", "H 1.380 1.459 -1.145", "H 0.420 0.736 -2.270", "H -1.228 -2.253 0.106", "H -0.714 -1.846 1.628", "H 2.751 -1.250 0.700", "H 2.035 1.900 1.798", "H 1.222 0.234 3.305", "H 3.565 0.282 2.739", "H -1.923 -2.078 -2.473", "H -0.567 3.415 -0.665", "H 0.112 -2.983 0.755", "H 1.973 0.213 -2.038", "H -1.728 -0.449 -2.470", "H -1.167 0.314 3.488", "H -1.380 0.318 1.961", "H -0.689 1.247 0.003", "H -1.217 2.464 -1.709", "H -2.832 -1.144 -1.482"], "the products' complex": ["N 1.455 -1.188 -0.221", "Si -0.275 -0.959 -0.113", "N -0.042 -0.155 1.681", "N -1.362 -2.141 0.537", "Si -2.174 -3.384 -0.346", "N 1.038 2.680 -0.830", "F -0.495 -1.580 -1.703", "Cl 1.126 2.944 2.323", "O -0.900 0.552 -0.574", "O 3.002 0.789 -1.477", "O -1.868 2.623 1.130", "H 1.741 -1.944 -0.843", "H 2.432 0.080 -1.061", "H 0.520 0.712 1.705", "H 0.397 -0.804 2.343", "H -1.556 -2.137 1.536", "H -3.111 -2.863 -1.377", "H -1.249 -4.328 -1.025", "H -2.973 -4.161 0.638", "H -1.013 2.807 1.573", "H 0.223 2.040 -0.855", "H -0.946 0.101 2.091", "H 1.988 -1.264 0.645", "H -1.648 1.898 0.508", "H -1.294 0.539 -1.459", "H 1.865 2.139 -1.172", "H 1.185 2.950 0.169", "H 0.870 3.508 -1.408", "H 3.065 0.545 -2.413"], "saddle 6": ["N 0.737 0.626 0.975", "Si -0.290 -0.622 0.158", "N -1.642 -0.672 1.402", "N 0.603 -2.045 0.167", "Si 0.172 -3.628 -0.419", "N -1.167 -0.200 -1.202", "F -0.232 2.950 0.344", "Cl 3.657 -0.568 0.467", "O 1.678 0.146 -1.885", "O -2.463 1.989 1.283", "O 1.004 2.840 -1.948", "H 0.677 0.571 2.000", "H 0.430 1.623 0.709", "H -2.398 -1.319 1.141", "H -1.328 -0.952 2.340", "H 1.600 -1.908 0.392", "H 0.668 -4.659 0.523", "H -1.307 -3.677 -0.500", "H 0.745 -3.901 -1.761", "H 0.523 2.953 -1.082", "H -0.706 -0.076 -2.099", "H -2.071 0.292 1.484", "H 1.750 0.492 0.754", "H 1.552 1.123 -1.916", "H 2.463 -0.007 -1.319", "H 1.729 3.482 -1.923", "H -2.066 0.274 -1.149", "H -2.666 2.419 2.128", "H -1.650 2.453 0.937"]}, "run_times": ["search by a learned potential (OrbMol-v2) plus a model of solvation (29 atoms): 862 s on 32 vCPUs (AMD EPYC).", "convergence of saddles, with the descents to their ends, by B3LYP-D4 in C-PCM water, in PySCF, 11 runs (29 atoms): 312 to 1,002 s each on 8 vCPUs (AMD EPYC, Intel Xeon).", "relaxation of the lowest candidates by B3LYP-D4 in C-PCM water, in PySCF, 10 runs (29 atoms): 87 to 569 s each on 8 vCPUs (AMD EPYC, Intel Xeon).", "vibrations by B3LYP-D4 in C-PCM water, in PySCF, 14 runs (29 atoms): 463 to 1,322 s each on 32 vCPUs (AMD EPYC, Intel Xeon).", "def2-TZVPD single points in PySCF, in four functionals in SMD water, and in ωB97M-V also in C-PCM and a vacuum, 22 runs (2 to 29 atoms): 11 to 1,676 s each on 4 vCPUs (AMD EPYC).", "search by a learned potential (OrbMol-v2) plus a model of solvation, 3 runs (13 to 16 atoms): 185 to 255 s each on 16 vCPUs (AMD EPYC, Intel Xeon).", "relaxation of the lowest candidates by B3LYP-D4 in C-PCM water, in PySCF, 5 runs (2 to 16 atoms): 12 to 258 s each on 4 vCPUs (AMD EPYC, Intel Xeon).", "vibrations by B3LYP-D4 in C-PCM water, in PySCF, 2 runs (14 to 16 atoms): 147 to 174 s each on 16 vCPUs (AMD EPYC, Intel Xeon).", "vibrations by B3LYP-D4 in C-PCM water, in PySCF, 3 runs (2 to 13 atoms): 7 to 166 s each on 4 vCPUs (AMD EPYC).", "search by a learned potential (OrbMol-v2) plus a model of solvation, 2 runs (2 to 4 atoms): 11 to 14 s each on 4 vCPUs (AMD EPYC)."]}